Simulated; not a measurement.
{"formula": "CsAlBr4", "space_group": "Pnma", "property": "Seebeck coefficient against doping and temperature", "of": {"carriers": "holes"}, "method": {"name": "Boltzmann equation at a constant relaxation time, on HSE06's bands with spin–orbit coupling, as our own script fitted them to its levels and r²SCAN's", "program": "The DFT code and BoltzTraP2 26.3.1", "known_error": "In our only tests with gaps over 1 eV in r²SCAN, on three oxides and TiCoSb, whose gaps reach 2.2 eV, it fell short of all 14 measured coefficients, typically by a third. Our checks add no k-points between the lines that a note describes, so a value can occasionally be off by several times what they show, above all where many bands cross near an edge, as in a supercell."}, "notes": ["Each mass is that of one parabolic band with as many holes and the same conductivity or Seebeck coefficient.", "The values without an axis are for grains of all orientations side by side.", "While one sign of carrier conducts, the coefficient depends on how the relaxation time changes with energy, and not on its length. The second set of values has scattering in proportion to the density of states, which in doped crystals missed measurements by more, nearly always falling short, and sometimes had the wrong sign.", "Doping only moves the Fermi level in the static crystal's bands, which is crude at 10²¹ per cm³. Phonon drag and polarons are left out, and whether the crystal can be so doped or so heated isn't calculated.", "The remaining notes are on the crystal's structure and ground state.", "The gap of a halide in r²SCAN+rVV10 is typically 25 to 35% too narrow, by our tests."], "caution": "Some of these results are doubtful; see the notes after them.", "structure": {"cell": {"a": 12.082, "b": 7.404, "c": 9.791}, "sites": [["Cs", "4c", 0.1811, 0.25, 0.1731], ["Al", "4c", 0.0727, 0.25, 0.6926], ["Br", "4c", 0.2277, 0.25, 0.5555], ["Br", "4c", 0.4101, 0.25, 0.9291], ["Br", "8d", 0.0818, 0.0002, 0.8335]], "relaxed_in": "r²SCAN+rVV10", "starting_structure": "a measured one from the Crystallography Open Database"}, "values": {"net_doping_per_cm3": [1e+18, 1e+19, 1e+20, 1e+21], "seebeck_coefficient_microvolt_per_K": {"300 K": [658, 460, 265, 89], "600 K": [741, 543, 345, 155], "900 K": [788, 590, 392, 198]}, "seebeck_coefficient_with_scattering_by_density_of_states_microvolt_per_K": {"300 K": [606, 408, 213, 43], "600 K": [691, 492, 295, 104], "900 K": [742, 544, 346, 152]}, "seebeck_coefficient_by_axis_microvolt_per_K": {"a": {"300 K": [614, 416, 219, 69], "600 K": [734, 536, 340, 171], "900 K": [801, 603, 406, null]}, "b": {"300 K": [664, 465, 269, 86], "600 K": [738, 539, 341, 149], "900 K": [783, 584, 386, 191]}, "c": {"300 K": [659, 461, 267, 138], "600 K": [772, 574, 378, 192], "900 K": [816, 618, 420, 224]}}, "conductivity_over_relaxation_time_1e18_per_ohm_m_s": {"300 K": [0.0076, 0.076, 0.73, 5.2], "600 K": [0.0044, 0.043, 0.42, 3.5], "900 K": [0.0029, 0.029, 0.28, 2.5]}, "conductivity_over_relaxation_time_by_axis_1e18_per_ohm_m_s": {"a": {"300 K": [0.0022, 0.022, 0.2, 0.87], "600 K": [0.001, 0.01, 0.096, 0.73], "900 K": [0.00067, 0.0067, 0.066, null]}, "b": {"300 K": [0.019, 0.19, 1.8, 13], "600 K": [0.011, 0.11, 1.0, 8.4], "900 K": [0.0069, 0.068, 0.67, 5.8]}, "c": {"300 K": [0.0021, 0.021, 0.2, 1.4], "600 K": [0.0014, 0.014, 0.14, 1.2], "900 K": [0.0011, 0.011, 0.11, 0.98]}}, "fermi_level_below_the_valence_band_top_eV": {"300 K": [-0.14, -0.08, -0.02, 0.06], "600 K": [-0.35, -0.23, -0.11, 0.02], "900 K": [-0.58, -0.4, -0.22, -0.03]}, "conductivity_mass_in_electron_masses": {"300 K": [3.7, 3.7, 3.8, 5.4], "600 K": [6.5, 6.5, 6.6, 8.1], "900 K": [9.8, 9.9, 10, 11]}, "seebeck_mass_in_electron_masses": {"300 K": [3.6, 3.6, 3.6, 3.2], "600 K": [3.4, 3.4, 3.4, 3.2], "900 K": [3.3, 3.3, 3.3, 3.1]}, "highest_power_factor_over_relaxation_time_1e10_W_per_m_K2_s": {"300 K": 6.3, "600 K": 8.7, "900 K": 9.6}, "doping_at_that_power_factor_per_cm3": {"300 K": 3e+20, "600 K": 7e+20, "900 K": 1e+21}, "seebeck_coefficient_at_that_power_factor_microvolt_per_K": {"300 K": 178, "600 K": 186, "900 K": 198}, "gap_of_these_bands_eV": 5.56}, "ground_state": {"method": "r²SCAN+rVV10", "program": "dft", "energy_above_hull_meV_per_atom": 5, "magnetic_order": "none"}, "notes_on_the_results": {"notes": ["The bands are r²SCAN's, corrected by a fit to HSE06's own levels at 35 k-points. Near the edges the fit misses a point that is left out of it by about 3 meV, on average.", "The bands have a gap of 5.56 eV, against a gap of 5.04 eV in r²SCAN with spin–orbit coupling.", "The sums count the calculated bands' states within 1.2 eV of the band edges, with BoltzTraP2's limit on the Fermi function's argument (fd._FD_XMAX) set to 60. For the second set, our script finds the mean squared velocity at each energy in bins of 0.005 meV, on up to eight randomly shifted k-meshes.", "BoltzTraP2 interpolated the bands from 168 k-points that symmetry leaves distinct, and misses further points near the edges by about 1 meV. The crystal's lattice planes lie up to 12.1 Å apart, so each k-point near a band edge was put on a line of 12 across the zone, at right angles to those planes. As a check, the sums were repeated with lines of half as many, and with a Fourier series that is smoother from one line to the next, each time with other random shifts. That changes the given tables of Seebeck coefficients and conductivities by 5% or less, with a coefficient's size taken as at least 86 μV/K and at most 500. Any that it changes by over 5%, or doesn't give, is null, as is an axis's coefficient wherever its conductivity is. So is any mass or power factor that rests on one, or itself changes by over 10%, or whose best doping isn't settled.", "The highest power factor is sought among the dopings of 10¹⁷ to 10²¹ per cm³ that give the coefficient the carriers' own sign, and leave the Fermi level within 0.5 eV of the gap. At 900 K it is still rising at one of those limits.", "The remaining notes are on the crystal's structure and ground state.", "The crystal lies 5 meV per atom above another structure of this formula, one built by analogy with a form of CsTlBr₄, in space group P2_12_12_1."]}, "run_times": {"this_property": ["r²SCAN single point (24 atoms, 12 k-points): 19 s on 4 vCPUs (AMD EPYC).", "r²SCAN single point (24 atoms, 54 k-points): 12 s on 16 vCPUs (AMD EPYC).", "r²SCAN single point with band energies (24 atoms, 12 k-points, bands at 47 k-points): 18 s on 16 vCPUs (AMD EPYC).", "r²SCAN single point with band energies (24 atoms, 12 k-points, bands at 4 k-points): 31 s on 4 vCPUs (Intel Xeon).", "r²SCAN+SOC single point with band energies, 4 runs (24 atoms, 12 k-points): from 12 s (bands at 5 k-points) to 2.1 min (bands at 57 k-points) on 16 vCPUs, summing to 3.1 min.", "Gaussian-process model of a hybrid's correction to the bands, 3 runs: 1 s each on 4 vCPUs (AMD EPYC), summing to 3 s.", "HSE06+SOC single point with band energies, 4 runs (24 atoms, 8 k-points, light settings): from 2.5 min (bands at 6 k-points) to 6.1 min (bands at 9 k-points) on 32 vCPUs (Intel Xeon), summing to 17 min.", "r²SCAN+SOC single point with band energies, 2 runs (24 atoms, 12 k-points, bands at 52 k-points): 3.2 to 3.5 min each on 16 vCPUs (Intel Xeon).", "BoltzTraP2, band interpolation and Boltzmann transport, 3 runs (24 atoms, 29 bands): from 14 s to 16 s (both of those: 168 irreducible k-points) on 4 vCPUs (AMD EPYC), summing to 45 s.", "Together these used 12 vCPU-hours."]}}